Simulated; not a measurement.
{"formula": "Ti2Nb4Zn3C3", "space_group": "C2/c", "property": "orbital make-up of the electronic states", "method": {"name": "r²SCAN, with Löwdin's projections of the states", "program": "our DFT code", "known_error": "In our tests on 61 crystals, our DFT code and VASP agreed within 0.05 eV on a centre and 1 point on a share nine times in ten, but another choice of orbitals often changes a share by 10 to 60% of itself, and typically moves a centre by 0.1 eV, or by 0.3 for an early metal's d and 0.7 for a metal's p."}, "notes": ["Our DFT code projects the states on free atoms' orbitals, made orthogonal by Löwdin's method, and our own script averages over energy, so counts and shares are approximate.", "A shell's centre is the mean energy of the middle 80% of its filled states, over all its element's atoms, and its marks are the means around their 10% and 90% points. Its count includes its share of the bonds, so a formally empty shell has one too.", "In our tests against measurement (in arXiv:1505.05245 and arXiv:2007.11150), r²SCAN put the d states of Zn and Cd 1.6 to 3.2 eV too high.", "Energies are from the Fermi level, and states are counted down to −17 eV. A shell may have gaps between its marks, so its centre is a mean and needn't be a level. Weight in a distant band can pull a mark far out, and the centre too.", "Densities of states are of both spins, and are converged to about 5%, except beside narrow peaks and in dips. Those at the Fermi level are averaged over about 0.1 eV, so beside a steep edge they take in its tail.", "The rest of the states lies in shells that aren't named, such as most elements' outer s, or in no orbital, as between the atoms. Most metals' empty p shells aren't projected on, so their neighbours' counts and shares take in part of that weight."], "values": {"filled_shells": {"Ti 3d": {"electrons_per_atom": 2.9, "centre_eV": -2.18, "lower_mark_eV": -6.3, "upper_mark_eV": -0.3}, "Nb 4d": {"electrons_per_atom": 4.2, "centre_eV": -2.76, "lower_mark_eV": null, "upper_mark_eV": -0.5}, "Zn 3d": {"electrons_per_atom": 9.9, "centre_eV": -6.81, "lower_mark_eV": -7.0, "upper_mark_eV": -6.6}, "C 2p": {"electrons_per_atom": 3.2, "centre_eV": -4.15, "lower_mark_eV": -5.5, "upper_mark_eV": -2.6}}, "states_at_the_fermi_level_per_eV_per_atom": 0.56, "mean_states_per_eV_per_atom_in_ranges_from_the_fermi_level": {"−1.5 to 0 eV": 0.66, "−0.3 to 0 eV": 0.53, "0 to 0.3 eV": 0.45, "0 to 1.5 eV": 0.44}, "shares_at_the_fermi_level_percent": {"Nb 4d": 50, "Ti 3d": 32, "C 2p": 3, "Zn 3d": 1, "the rest": 13}, "states_at_the_fermi_level_per_eV_per_atom_of_its_element": {"Ti 3d": 1.08, "Nb 4d": 0.84, "Zn 3d": 0.025, "C 2p": 0.066}}, "structure": {"cell": {"a": 9.338, "b": 5.393, "c": 13.872, "beta": 102.91}, "sites": [["Ti", "8f", 0.0553, 0.0833, 0.9161], ["Nb", "8f", 0.1128, 0.4162, 0.0895], ["Nb", "8f", 0.2206, 0.4171, 0.4106], ["Zn", "4e", 0, 0.6056, 0.25], ["Zn", "8f", 0.1555, 0.0722, 0.2504], ["C", "4c", 0.25, 0.25, 0], ["C", "8f", 0.083, 0.2486, 0.5]], "relaxed_in": "r²SCAN", "starting_structure": "a calculated one from the Open Quantum Materials Database"}, "ground_state": {"method": "r²SCAN", "program": "our DFT code", "energy_above_hull_meV_per_atom": 91, "magnetic_order": "none"}, "notes_on_the_results": {"notes": ["Part of Nb 4d lies far down, among the s bands, which pull its lower mark down to −7.2 eV, so that isn't given as a value.", "Within 1.5 eV of the Fermi level the density of states, per eV and atom and averaged over about 0.1 eV, is highest (0.82) at −1.10 eV. It stays above half of that from −1.88 to +0.18 eV, which reaches beyond those 1.5 eV. Within 1.5 eV of the Fermi level it is lowest (0.32) at +0.40 eV."]}, "run_times": {"this_property": ["Our DFT code, r²SCAN single point with density of states (24 atoms, 192 k-points, 980-point k-mesh for the density of states): 2.8 min on 16 vCPUs (Intel Xeon)."]}}